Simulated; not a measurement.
{"formula": "Pr3Sb5O12", "space_group": "I-43m", "property": "electric field gradients and quadrupole couplings", "method": {"name": "r²SCAN", "program": "our DFT code", "known_error": "In our tests on 74 crystals, 83 quadrupole couplings of various elements lay typically 10% from the measured ones, and within 25% four times in five, though small ones can be far off."}, "notes": ["The gradients are for atoms at rest. Vzz is the tensor's principal value of largest size. A coupling is the size of eQVzz/h, for the isotope's tabulated quadrupole moment Q (Stone, IAEA, INDC(NDS)-0833, 2021). A site's number counts its element's sites in the structure's order.", "Spin–orbit coupling is left out, which can move the gradients at and beside Sb. In our tests it moved some heavy elements' by next to nothing, and Bi's in Bi₂Se₃ by over half.", "Any hyperfine field from the 4f moments of Pr is left out.", "The remaining notes are on the crystal's structure and ground state.", "Pr is calculated as trivalent, with its 4f electrons held in the core, so their moment and levels are left out. Its PAW file is pslibrary's, regenerated with an added f projector that was set by agreement with VASP.", "Pr's filled 4f level can really lie above the anions' bands, and narrow the gap greatly.", "The gap in r²SCAN is usually too narrow, unless a real 4f level lies inside it.", "The ground state's values with spin–orbit coupling are our DFT code's without it, plus the changes that VASP finds in r²SCAN, since our DFT code can't add it with our PAW files that hold 4f electrons in the core."], "values": {"sites": {"Pr": {"Vzz_1e21_V_per_m2": null}, "Sb1": {"Vzz_1e21_V_per_m2": -31.9, "asymmetry": 0.0, "Vzz_axis": "along ⟨111⟩", "isotope": "121Sb", "quadrupole_coupling_size_MHz": 418, "highest_NQR_line_MHz": 126}, "Sb2": {"Vzz_1e21_V_per_m2": -39.2, "asymmetry": 0.64, "Vzz_axis": "along ⟨100⟩", "isotope": "121Sb", "quadrupole_coupling_size_MHz": 514, "highest_NQR_line_MHz": 144}, "O1": {"Vzz_1e21_V_per_m2": 7.71, "asymmetry": 0.16, "isotope": "17O", "quadrupole_coupling_size_MHz": 4.77, "highest_NQR_line_MHz": 1.42}, "O2": {"Vzz_1e21_V_per_m2": 7.46, "asymmetry": 0.55, "isotope": "17O", "quadrupole_coupling_size_MHz": 4.62, "highest_NQR_line_MHz": 1.32}}}, "structure": {"cell": {"a": 11.112}, "sites": [["Pr", "12d", 0.25, 0.5, 0], ["Sb", "8c", 0.2476, 0.2476, 0.2476], ["Sb", "12e", 0.2797, 0, 0], ["O", "24g", 0.0971, 0.0971, 0.3897], ["O", "24g", 0.138, 0.138, 0.6671]], "relaxed_in": "r²SCAN", "starting_structure": "a measured one from the Crystallography Open Database"}, "ground_state": {"method": "r²SCAN", "program": "our DFT code", "energy_above_hull_meV_per_atom": 0, "magnetic_order_without_4f_moments": "none"}, "notes_on_the_results": {"notes": ["In 10²¹ V/m², Vzz comes out as −20.1 (asymmetry 0.00) at Pr. That isn't given as a value, since the 4f electrons are frozen as a round shell, which leaves out their own gradient.", "By Löwdin's projections, Sb1's p orbital along the axis of Vzz holds 0.88 electrons, and the two across it 0.54 each on average; Sb2's p orbital along the axis of Vzz holds 0.91 electrons, and the two across it 0.54 each on average. These counts move charge from anions to cations, so they compare only between sites with like neighbours, and to about 0.03 electron. In our tests such counts followed large changes of a gradient, but not always those of about 10%."]}, "run_times": {"this_property": ["Our DFT code, r²SCAN single point with electric field gradients (40 atoms, 4×4×4 k-mesh): 47 s on 4 vCPUs (AMD EPYC).", "Our DFT code, r²SCAN single point (40 atoms, 4×4×4 k-mesh): 70 s on 4 vCPUs (AMD EPYC).", "Together these used 7.8 vCPU-minutes."]}}